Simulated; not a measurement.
{"formula": "CH10AlFN2O6P2", "space_group": "Cmcm", "property": "dielectric response", "method": {"name": "r²SCAN perturbation theory for the field, and r²SCAN+rVV10 finite displacements for the vibrations, at 0 K", "program": "dft"}, "notes": ["Harmonic stretches of bonds to H lie several per cent above the real ones.", "Any group that turns in the real crystal, and would add to the static permittivity, is held here in one orientation.", "The indices and the reflectance, at normal incidence, hold well below the gap and above the vibrations, and the polarisability is by Clausius and Mossotti's relation. A single permittivity is a mean over directions, and the single index and the reflectance follow from the mean electronic permittivity. The principal indices are listed lowest first, and the birefringence is their spread.", "Tensors have x along a and y in the plane of a and b, and a Born tensor is that of the atom at its site's listed position, with a row for each direction of the field. An element's sites are numbered in the structure's order.", "The listed frequencies are harmonic, at Γ and transverse, with each degenerate set given once. Stability away from Γ wasn't calculated.", "The remaining notes are on the crystal's structure and ground state.", "The gap in r²SCAN+rVV10 is typically 20 to 30% too narrow, by our tests."], "values": {"static_permittivity": 5.06, "electronic_permittivity": 2.35, "ionic_permittivity": 2.71, "refractive_index": 1.53, "principal_refractive_indices": [1.52, 1.528, 1.551], "birefringence": 0.031, "reflectance_below_the_gap": 0.044, "electronic_polarisability_Å3_per_formula_unit": 15.9, "static_permittivity_tensor": [[5.0, 0, 0], [0, 4.59, 0], [0, 0, 5.59]], "electronic_permittivity_tensor": [[2.4, 0, 0], [0, 2.31, 0], [0, 0, 2.33]], "born_charges_e": [{"site": "N", "mean": -0.87, "tensor": [[-1.01, 0.17, 0], [0.11, -0.82, 0], [0, 0, -0.79]]}, {"site": "H1", "mean": 0.06, "tensor": [[0.07, 0, 0], [0, 0.03, 0], [0, 0.09, 0.08]]}, {"site": "H2", "mean": 0.58, "tensor": [[0.26, -0.29, 0], [-0.14, 1.25, 0], [0, 0, 0.24]]}, {"site": "H3", "mean": 0.62, "tensor": [[1.4, -0.36, 0], [-0.26, 0.28, 0], [0, 0, 0.19]]}, {"site": "H4", "mean": 0.53, "tensor": [[0.48, 0.11, 0.39], [0.08, 0.3, 0.06], [0.41, 0.11, 0.82]]}, {"site": "Al", "mean": 3.02, "tensor": [[2.5, 0, 0], [0, 3.38, -0.47], [0, -0.68, 3.17]]}, {"site": "C", "mean": -0.79, "tensor": [[-1.15, 0, 0], [0, -0.65, 0], [0, 0, -0.56]]}, {"site": "P", "mean": 2.93, "tensor": [[2.96, -0.15, 0], [-0.39, 2.7, 0], [0, 0, 3.12]]}, {"site": "O1", "mean": -1.62, "tensor": [[-2.35, 0.34, 0], [0.43, -1.59, 0], [0, 0, -0.93]]}, {"site": "O2", "mean": -1.65, "tensor": [[-1.3, -0.18, 0.08], [-0.29, -1.63, -0.57], [0.04, -0.7, -2.03]]}, {"site": "F", "mean": -1.13, "tensor": [[-0.72, 0, 0], [0, -1.07, 0], [0, 0, -1.6]]}], "infrared_active_frequencies_cm-1": [93, 172, 173, 178, 202, 212, 227, 244, 265, 284, 312, 332, 341, 344, 362, 406, 437, 439, 468, 469, 488, 506, 510, 523, 541, 548, 603, 607, 645, 769, 776, 788, 989, 1014, 1033, 1111, 1165, 1166, 1374, 1468, 1472, 1488, 1527, 1528, 1736, 1759, 1778, 3021, 3038, 3095, 3101, 3118, 3140, 3220, 3228, 3237], "permittivity_that_each_adds": [0.04, 0.2, 0.0, 0.44, 0.06, 0.02, 0.0, 0.48, 0.02, 0.02, 0.15, 0.06, 0.05, 0.03, 0.06, 0.16, 0.02, 0.0, 0.01, 0.07, 0.03, 0.2, 0.0, 0.0, 0.02, 0.0, 0.12, 0.0, 0.0, 0.05, 0.0, 0.0, 0.01, 0.05, 0.12, 0.0, 0.06, 0.03, 0.0, 0.01, 0.0, 0.01, 0.01, 0.0, 0.0, 0.0, 0.0, 0.03, 0.0, 0.0, 0.0, 0.03, 0.0, 0.02, 0.02, 0.0], "other_optical_frequencies_cm-1": [98, 118, 132, 135, 147, 156, 163, 177, 179, 205, 220, 225, 229, 239, 247, 268, 284, 286, 294, 305, 313, 331, 341, 367, 384, 422, 434, 449, 456, 471, 472, 487, 497, 498, 504, 526, 542, 548, 557, 579, 615, 650, 742, 770, 774, 958, 968, 1014, 1021, 1052, 1088, 1092, 1102, 1146, 1184, 1446, 1466, 1475, 1487, 1504, 1519, 1534, 1542, 1739, 1743, 1751, 1756, 1766, 3020, 3049, 3092, 3100, 3103, 3146, 3219, 3226, 3231, 3231, 3235], "highest_polar_longitudinal_frequency_cm-1": 3276}, "structure": {"cell": {"a": 16.613, "b": 7.374, "c": 7}, "sites": [["N", "8g", 0.1782, 0.238, 0.25], ["H", "8f", 0, 0.5167, 0.6261], ["H", "8g", 0.1764, 0.3792, 0.25], ["H", "8g", 0.2373, 0.1919, 0.25], ["H", "16h", 0.1477, 0.1944, 0.1301], ["Al", "4a", 0, 0, 0], ["C", "4c", 0, 0.5726, 0.25], ["P", "8g", 0.0885, 0.7166, 0.25], ["O", "8g", 0.1652, 0.6086, 0.25], ["O", "16h", 0.0807, 0.1639, 0.5701], ["F", "4c", 0, 0.0935, 0.25]], "relaxed_in": "r²SCAN+rVV10", "starting_structure": "a measured one from the Crystallography Open Database"}, "ground_state": {"method": "r²SCAN+rVV10", "program": "dft", "energy_above_hull_meV_per_atom": 0, "magnetic_order": "none"}, "notes_on_the_results": {"notes": ["Of the 2.71 that the ions add to the mean permittivity, 0.48 comes from the vibration at 244 cm⁻¹ (kinetic energy 58% N, 16% H and 12% O) and 0.44 from that at 178 cm⁻¹ (47% N, 25% O and 17% H). The lowest vibration that adds 0.1 or more is at 172 cm⁻¹ (54% N, 19% O and 15% H), and adds 0.20. The polar vibrations' mean frequency, weighted by what each adds and taken over inverse squares, is 266 cm⁻¹. That leaves out those under 172 cm⁻¹, which together add only 0.04.", "The lowest optical vibration's kinetic energy is 53% O, 14% Al and 14% C, and the highest one's 94% H.", "The structure's symmetry forbids piezoelectricity."], "on_the_method": {"known_error": "In our tests against measurements, in r²SCAN, electronic permittivities of main-group and closed-shell compounds were typically 4% too high (65 crystals), and static ones under 20 were 4% off (85, mostly measured at room temperature), but no tested crystal was molecular or hydrogen-bonded."}}, "run_times": {"this_property": ["r²SCAN+rVV10 finite-difference Γ-point phonons with their ground state (46 atoms, 24 k-points): 4.7 min on 16 vCPUs (Intel Xeon).", "r²SCAN DFPT permittivity and Born charges with their ground state (46 atoms, 24 k-points, further k-points of its own for the field's response): 17 s on 16 vCPUs (AMD EPYC).", "Together these used 80 vCPU-minutes."]}}